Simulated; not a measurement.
{"formula": "BaAl(BO3)F2", "space_group": "P6_3/m", "property": "effective masses", "method": {"name": "r²SCAN without spin–orbit coupling or phonons, as the bare bands' conductivity masses, averaged over each edge's carriers at 300 K", "program": "The DFT code and BoltzTraP2 26.3.1", "known_error": "We have no test on bands as narrow as its holes', whose masses depend strongly on the functional, and whose real carriers often hop as small polarons, while in our tests the electrons' masses of 12 semiconductors were 8% off HSE06's."}, "notes": ["A carrier's mass is the harmonic mean over directions.", "The distance to the next band is the least at one k-point, among the states within 0.1 eV of the edge.", "The remaining notes are on the crystal's structure and ground state.", "The gap in r²SCAN is typically 20 to 30% too narrow, by our tests."], "structure": {"cell": {"a": 4.887, "c": 9.372}, "sites": [["Ba", "2b", 0, 0, 0], ["Al", "2c", "1/3", "2/3", 0.25], ["B", "2d", "2/3", "1/3", 0.25], ["O", "6h", 0.3829, 0.0555, 0.25], ["F", "4f", "1/3", "2/3", 0.0538]], "relaxed_in": "r²SCAN", "starting_structure": "a calculated one from the Materials Project"}, "values": {"electron_mass_mₑ": 0.47, "electron_masses_by_direction_mₑ": {"in the ab plane": 0.47, "along c": 0.47}, "electron_density_of_states_mass_mₑ": 0.46, "effective_density_of_conduction_states_at_300_K_per_cm3": 7.8e+18, "conduction_bottom_at": "Γ", "distance_to_the_next_conduction_band_eV": 1.07, "hole_mass_mₑ": 5.5, "hole_masses_by_direction_mₑ": {"in the ab plane": 3.9, "along c": 25}, "hole_density_of_states_mass_mₑ": 19, "effective_density_of_valence_states_at_300_K_per_cm3": 2e+21, "valence_top_at": "H", "distance_to_the_next_valence_band_eV": 0.0}, "ground_state": {"method": "r²SCAN", "program": "dft", "energy_above_hull_meV_per_atom": 0, "magnetic_order": "none"}, "notes_on_the_results": {"notes": ["Two bands meet at the valence top."]}, "run_times": {"this_property": ["r²SCAN single point with band energies, 3 runs (16 atoms, 75 k-points): from 12 s (bands at 42 k-points) to 15 s (bands at 27 k-points) on 4 vCPUs, summing to 41 s.", "r²SCAN single point with band energies, 3 runs (16 atoms, 75 k-points): from 8 s to 12 s (both of those: bands at 320 k-points) on 16 vCPUs (AMD EPYC), summing to 32 s.", "BoltzTraP2, band interpolation and Boltzmann transport (16 atoms, 7 bands, 203 irreducible k-points): 7 s on 4 vCPUs (Intel Xeon).", "Together these used 12 vCPU-minutes."]}}